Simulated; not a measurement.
{"formula": "PdGa2", "space_group": "Cmce", "property": "plasma frequency and Fermi velocity", "method": {"name": "r²SCAN", "program": "The DFT code and BoltzTraP2 26.3.1", "known_error": "In our tests on 28 metals, its plasma frequencies missed the measured ones by 13% in the median and were mostly too high, most of all in the magnets Fe and FeSn, at 1.7 and 2.6 times the measured."}, "notes": ["BoltzTraP2 interpolated the bands from 3668 irreducible k-points. The sums over the Fermi surface are at 300 K, without spin–orbit coupling. The plasma frequency is Drude's, unscreened. All electrons are taken to have one mean free path λ, which isn't calculated. Correlations that make electrons heavier are left out."], "structure": {"cell": {"a": 12.195, "b": 5.744, "c": 5.748}, "sites": [["Pd", "8d", 0.1191, 0, 0], ["Ga", "8e", 0.25, 0.2472, 0.25], ["Ga", "8f", 0, 0.1646, 0.3357]], "relaxed_in": "r²SCAN", "starting_structure": "a calculated one from the Alexandria database"}, "values": {"plasma_frequency_eV": 6.31, "rms_fermi_velocity_1e5_m_per_s": 8.8, "resistivity_times_mean_free_path_1e-16_ohm_m2": 11.3, "lowest_plasma_frequency_eV": 4.69, "highest_plasma_frequency_eV": 7.04, "resistivity_times_mean_free_path_along_best_axis_1e-16_ohm_m2": 9.5, "resistivity_times_mean_free_path_along_worst_axis_1e-16_ohm_m2": 18.0}, "ground_state": {"method": "r²SCAN", "program": "dft", "energy_above_hull_meV_per_atom": 36, "magnetic_order": "none"}, "notes_on_the_results": {"notes": ["The plasma frequency is 7.04 eV along b, 6.92 along c and 4.69 along a, with a root mean square of 6.31. On their own k-mesh, these sums have 0.33 states per eV and atom at the Fermi level.", "The resistivity times λ is 9.50 × 10⁻¹⁶ Ω m² along b, 9.60 along c and 18.0 along a, with a harmonic mean of 11.3.", "The remaining notes are on the crystal's structure and ground state.", "Another structure of this formula, one built by analogy with a form of PtGa₂, in space group Fm-3m, lies 16 meV per atom below the crystal."]}, "run_times": {"this_property": ["r²SCAN single point with band energies, 11 runs (12 atoms, 300 k-points): from 11 s (bands at 80 k-points) to 51 s (bands at 1,222 k-points) on 16 vCPUs, summing to 4.5 min.", "BoltzTraP2, band interpolation and Boltzmann transport, 4 runs (12 atoms, 6 bands): from 7 s (80 irreducible k-points) to 14 s (1,326 irreducible k-points) on 4 vCPUs (AMD EPYC), summing to 36 s.", "BoltzTraP2, band interpolation and Boltzmann transport (12 atoms, 6 bands, 3,668 irreducible k-points): 39 s on 32 vCPUs (AMD EPYC).", "Together these used 95 vCPU-minutes."]}}